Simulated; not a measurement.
{"film": "amorphous InGaZnO₄ of low density (5.53 g/cm³)", "defect": "an oxygen vacancy", "series": "Oxygen vacancies in amorphous InGaZnO₄ of low density (5.53 g/cm³), from site to site", "method": "Plane-wave PAW DFT in our DFT code, at the one k-point (¼, ¼, ¼) and at the film's own fixed lattice. r²SCAN found the structures, with the middle of a smooth cutoff at 330 eV in the searches and then at 540 eV. HSE06, DD-PBE0 and HISS are single points at those structures, at 510 eV. DD-PBE0 has 1/ε∞ = 0.292 of exact exchange, by the film's calculated ε∞, and HISS is a double range-separated hybrid. An even number of electrons was relaxed without spin, and then tested for a lower magnetic state in r²SCAN, but in the hybrids only at saddles with a narrow gap. \"HSE06, relaxed\" is no single point, but has each structure converged again in HSE06. At each charge DFT relaxed starting structures about the site, and for a full shell that stayed there a learned potential proposed more. The lowest form at the site was taken, which needn't be the lowest in the cell. Where hops were searched, it then settled, step by step, into any lower minimum that it reaches with its electrons kept, either over less than 0.2 eV or, if that minimum is no hop away, by a way no higher than its lowest hop. Values are for the settled form unless they say otherwise. A vacancy lies at that O site of the perfect film which is left over when all O are matched to those by the least movement, so it can move while trapped electrons stay on some of the same metals. An ionised one often settles at another site, and its main level then includes that move. Annealing, which wasn't done, would let an ionised one find lower sites and the glass close up further about it, and so raise its levels. A formation energy has the Fermi level at the conduction edge, counts O from ½O₂ and H from ½H₂ at rest, and has Kumagai and Oba's correction for a charge's images. A level (q/q′) is the Fermi level at which those charges tie. Levels are counted from the same method's conduction edge in the perfect cell, with its atoms at rest, so a negative one is in the gap and a positive one in the band. That edge is at Γ, from a 2×2×2 mesh. Electrons that spread over more than a quarter of the atoms are the band's, and give no value. Atoms' shares and charges, lengths and harmonic wavenumbers are r²SCAN's. A free energy adds the ideal gas and three modes for each atom that comes or goes, and no other change in the film's vibrations or edges. To see whether the glass itself had relaxed, each full shell's form was undone, with any missing O put back in the best of up to 25 holes. A form one hop away wasn't, and may include such a gain. It's the end of one of the lowest few hops, and others may end lower. In, Ga and Zn count as bonded to O within 2.65, 2.35 and 2.5 Å, and to H within 2.45, 2.2 and 2.25. A bond to O is broken or made if it passes that by 0.15 Å on both sides. Coordinates are in Å from the O, the vacant site, the H or the middle of two H.", "film's_making": "The film is modelled by 8 cubic, periodic and stoichiometric cells of 168 atoms, with no surface and no hydrogen of their own. A learned potential cooled each from a melt, at 10 K/ps from 1,900 to 700 K, in a swollen box that it then released, which left it less dense, with wider voids. r²SCAN relaxed the cells to zero pressure, though a cube keeps a shear stress of about 1 GPa, and aged them: it put a vacancy (neutral, and +2) or a proton at each O, or a hydride beside each metal atom, relaxed, undid that and relaxed again, and kept any form that was over 0.04 eV lower with no O–O or metal–metal bond. A wider search can still find lower ones. A sputtered or ALD film isn't made so, and its structure may differ.", "known_errors": "At 34 sites r²SCAN's search was repeated with twice the effort and another seed. Of their 60 forms, 49 kept their energy within 0.05 eV. Seven came out lower, by up to 0.4 eV (about 30% of r²SCAN's gap), and four higher, by up to 0.75. Forms in five compositions were relaxed again in cells eight times as large, in r²SCAN at the lower cutoff and with no new search. Some bare vacancies then gave their electrons to the band, and fell by 0.4 to 1.5 eV (30% of r²SCAN's gap or more), so the small cell can hold forms that a film wouldn't. They were all three neutral ones whose filled level lay within 0.3 eV of the conduction edge, three of 13 from there to 0.7, and seven of nine at +1 within 0.6, but none of 13 deeper forms. With electrons kept at the defect, 39 levels moved by 0.05 eV (root mean square; 4% of that gap), and 81 formation energies by 0.06, but 20 others, in which more than five atoms move over 0.5 Å, by 0.18 (15%). At the same structures, 16 r²SCAN levels differed in VASP by 0.04 eV, and 40 formation energies by 0.07 (root mean squares; 3 and 5% of the gap). From each method's conduction edge, 29 levels lay on average 0.57 eV higher in r²SCAN than in the RPA with G₀W₀'s edge, and 0.40 higher in HSE06 (19 and 14% of G₀W₀'s gap). DD-PBE0's and HISS's differed from the RPA's by 2 and 5% of it (root mean squares), though their gaps are 17% wider. Where the ionised vacancy barely stays at its site, how far it settles depends on the search. ", "lab_check": "We found no measured thermodynamic level or formation energy of this defect in an amorphous film, so those and their trends with composition are unchecked. In crystalline ZnO, each method makes the vacancy deep, with no stable +1 charge, as is observed. Its filled level's depth there was 32% (1.0 eV) less than its absorption peak's energy in HSE06, which misses our bar of 0.8 eV, and 9 to 11% less in DD-PBE0 and HISS. With no bar set, 53 neutral vacancies' filled levels in amorphous InGaZnO₄ were compared with the mean optical depths of states in two sorts of transistor, which were put down to vacancies only by comparison with DFT. On average HSE06's were 17 and 31% too shallow, DD-PBE0's 36 and 13% too deep, and HISS's within 15%. HSE06's gap of amorphous InGaZnO₄ is 21% under measured ones, and DD-PBE0's and HISS's are 8 to 9% over.", "cell": {"atoms": "In24 Ga24 Zn24 O96", "side_Å": 13.14, "film's_density_g/cm³": 5.53}, "site": "cell 7, site 152 (InGaZn2), an O that was chosen at random, apart from its cell's others", "that_O_in_the_perfect_film": {"its_metals_(and_how_many_O_each_has)": "Ga at 1.90 Å (5 O), Zn at 2.02 Å (4 O), In at 2.11 Å (6 O), Zn at 2.12 Å (5 O)", "Bader_charge_e": -1.29, "electron's_potential_energy_over_the_mean_at_O_eV": 0.04, "atoms_within_3.5_Å_xyz": "O 0.00 0.00 0.00; Ga -0.75 -0.74 -1.58; Zn 0.42 -0.89 1.76; In 2.04 0.21 -0.48; Zn -1.71 1.07 0.66; O -2.52 -0.54 -0.40; O 1.07 -1.30 -2.03; O -0.66 0.61 2.48; O 2.37 -0.67 1.51; O -1.00 0.85 -2.60; O 1.97 1.44 -2.11; O -2.37 2.38 -0.64"}, "cell's_gap_eV": {"r²SCAN": 1.52, "HSE06": 2.67, "DD-PBE0": 3.78, "HISS": 3.57, "HSE06, relaxed": 2.71}, "calculated_static_permittivity_in_the_correction": 11.0, "charges": [{"charge": "+2", "starting_structures": "25, of which 6 went to another place or bonding", "has_settled_at_another_O_site": {"its_metals_(and_how_many_O_each_has)": "Ga at 1.92 Å (5 O), Ga at 1.95 Å (5 O), Zn at 2.09 Å (5 O), Ga at 2.14 Å (5 O)", "Bader_charge_e": -1.35, "electron's_potential_energy_over_the_mean_at_O_eV": 0.55}, "from_the_chosen_site_Å": 2.61, "film's_change": {"furthest_move": "O by 2.32 Å", "move_over_0.5_Å": "1 O", "bonds_broken": "3 Ga–O", "bonds_made": "1 In–O and 1 Zn–O"}, "atoms_within_3.5_Å_xyz": "Ga -1.13 -0.85 -1.52; O -1.50 -1.62 0.12; O 2.25 0.42 0.26; Zn 0.87 1.81 1.16; Ga -1.52 -0.59 1.70; O -0.90 1.11 1.89; O 0.61 -1.40 -1.87; Ga 1.90 -0.15 -1.49; O -1.40 0.92 -1.78; O 0.27 2.95 -0.28; Ga -0.17 2.34 -1.95; O 1.49 1.45 -2.35; O -0.49 -1.40 2.97", "formation_energy_eV": {"r²SCAN": 2.24, "HSE06": 2.48, "DD-PBE0": 3.46, "HISS": 3.42, "HSE06, relaxed": 2.56}, "of_which_the_images'_correction_in_r²SCAN_eV": 0.52, "formation_energy_at_the_chosen_site,_before_it_settles_eV": {"r²SCAN": 3.11, "HSE06": 3.29, "DD-PBE0": 4.24, "HISS": 4.08, "HSE06, relaxed": 3.37}}, {"charge": "+1", "starting_structures": "4, of which 4 gave electrons to the conduction band", "no_form": "r²SCAN found none here, and the hybrids weren't tried."}, {"charge": "0", "starting_structures": "35, of which 8 gave electrons to the conduction band", "trapped_electrons": {"of_the_highest_filled_level": "In with 4 O has 25% (and gains 0.83 e), Zn with 3 O has 12% (and gains 0.23 e)", "closest_of_those_metals": "In–Zn at 2.65 Å, against 2.97 in the perfect film"}, "film's_change": {"furthest_move": "O by 0.61 Å", "move_over_0.5_Å": "2 O", "bonds_broken": "1 Ga–O", "bonds_made": "1 Ga–O"}, "atoms_within_3.5_Å_xyz": "In 1.83 0.21 -0.42; Zn 0.63 -0.93 1.64; O -1.93 -0.62 -0.53; Zn -1.85 1.02 0.54; Ga -0.76 -0.78 -1.97; O -0.65 0.56 2.14; O 1.01 -1.29 -2.10; O -0.99 0.92 -2.74; O 1.95 1.49 -2.07; O 2.54 -0.91 2.04; O -2.30 2.42 -0.70", "trapped_electrons'_Kohn–Sham_level_eV": {"r²SCAN": -0.4, "HSE06": -0.94, "DD-PBE0": -1.87, "HISS": -1.37, "HSE06, relaxed": -1.08}, "formation_energy_eV": {"r²SCAN": 3.57, "HSE06": 3.39, "DD-PBE0": 3.5, "HISS": 3.84, "HSE06, relaxed": 3.4}}], "level_(+2/0)_from_the_conduction_edge_eV": {"r²SCAN": 0.67, "HSE06": 0.45, "DD-PBE0": 0.02, "HISS": 0.21, "HSE06, relaxed": 0.42}, "stable_charge_at_the_conduction_edge,_before_any_hop": {"r²SCAN": "+2", "HSE06": "+2", "DD-PBE0": "+2", "HISS": "+2", "HSE06, relaxed": "+2"}, "those_methods_agree_on_it": true, "levels_with_every_charge_at_the_chosen_site_eV": {"(+2/0)": {"r²SCAN": 0.23, "HSE06": 0.05, "DD-PBE0": -0.37, "HISS": -0.12, "HSE06, relaxed": 0.01}}, "repeats": [{"method": "r²SCAN in VASP 6.6.1, with its usual PAW potentials (In_d, Ga_d, Zn, O and H), at 600 eV and at the same k-point and structures. Where a filled level lies within 0.5 eV of the conduction edge, the lower of a singlet and a triplet is taken. A charged cell's PBEsol start warns of BRMIX, as it begins from neutral atoms. The gases, the alignment, the gap and the edge are VASP's own, the last two from a run at Γ alone.", "cell's_gap_eV": 1.49, "formation_energy_by_charge_eV": {"+2": 2.35, "0": 3.62}, "level_(+2/0)_from_the_conduction_edge_eV": 0.64}], "notes": ["At charge 0, r²SCAN's search found a way under 0.2 eV high on which it gives electrons to the conduction band."], "note_on_the_runs": "A run of rough relaxations has up to four, with the time of all and the steps of the longest.", "run_times": ["rough r²SCAN relaxations of a search, in our DFT code, 29 runs (167 to 168 atoms): 57 to 540 s each on 8 vCPUs (AMD EPYC, Intel Xeon).", "relaxations with a learned potential, and not DFT, 2 runs (167 atoms): 5 s each on one shared H100.", "r²SCAN relaxation and single point, in our DFT code, 4 runs (167 to 168 atoms): 217 to 230 s each on 8 vCPUs (AMD EPYC).", "single points in HSE06, DD-PBE0, HISS, with the search for lower states, in our DFT code, 4 runs (167 to 168 atoms): 38 to 59 s each on one H200.", "HSE06 relaxation and single point, in our DFT code, 4 runs (167 to 168 atoms): 21 to 27 s each on one H200.", "rough r²SCAN relaxations of a search, in our DFT code (167 atoms): 604 s on 4 vCPUs (AMD EPYC).", "the molecule O₂ in each method, in our DFT code (2 atoms): 229 s on 8 vCPUs (AMD EPYC).", "r²SCAN force constants by finite differences, in our DFT code (168 atoms): 232 s on 8 vCPUs (AMD EPYC).", "single points in r²SCAN, HSE06, DD-PBE0, HISS, with the search for lower states, in our DFT code (168 atoms): 142 s on one H200.", "single points in HSE06, with the search for lower states, in our DFT code (168 atoms): 36 s on one H200."]}